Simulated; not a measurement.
{"property": "XPS core-level shifts at a defect", "host": "α-Al₂O₃", "formula": "Al2O3", "space_group": "R-3c", "defect": "an interstitial C", "symbol": "C_i(0)", "charge": 0, "series": ["Core-level shifts of C in α-Al₂O₃", "Core-level shifts of the host's atoms around an interstitial guest in α-Al₂O₃"], "method": "Every value is calculated by DFT, and not measured, in the plane-wave PAW program VASP 6.6.1. The cell has 190 sites, on a lattice from r²SCAN in our DFT code, with one mean-value k-point, a cutoff of 410 eV and the PAW files Al_GW, C and O. The start is the lowest state of this charge in an earlier search of many sites, shapes and spins, in r²SCAN and HSE06. Its relaxation is in the meta-GGA r²SCAN, as a closed shell. That state's bonds, charges and core levels are used to choose at most three atoms, within 5.5 Å of the defect. On that structure, r²SCAN, the screened hybrid HSE06 and the GGA PBEsol give each one's binding energy as the difference of two total energies (ΔSCF), without and with a whole core hole. Its electron leaves the cell, the valence electrons relax, and the atoms and the other core electrons are held. The hole has no spin, and there is no spin–orbit coupling. Such an energy holds a constant of the PAW file, so only its shift is given, from a reference in the same supercell. Our own code aligns each cell with the perfect one by its far atoms' core levels, and takes out the potential of a charged defect's images, as Kumagai and Oba's point charges (Phys. Rev. B 89, 195205) in the crystal's calculated static permittivity. Bader charges are from critic2, with the smooth valence density summed in the whole density's basins, so they can differ from all-electron ones. The warm-ups start from neutral atoms' density, which in a charged cell draws a harmless warning from VASP's mixer (BRMIX).", "definitions": "A positive shift is to a higher binding energy. It's that between two peaks of one sample, with one Fermi level, in the limit of few defects. A defect that moves the Fermi level also moves all the peaks together, which isn't counted. A charged defect's own potential is counted, with no screening by free carriers or by a nearby defect of the other sign. The initial-state part is from the Kohn–Sham core level in the ground state, and the screening part is the rest, which is negative where the electrons screen the hole better than at the reference. The final state is the one that an SCF with a closed shell reached, and there are no satellites, widths or intensities. Few atoms lie beside a dilute defect, so a shift doesn't show that its peak could be seen. A small v is a vacancy.", "lab_check": "This method missed its lab check, whose mark was a mean miss of 25%. On 36 shifts of a host's atom with one or two known bonds changed, r²SCAN's mean miss was 0.63 eV, or 56% of the measured shifts' mean size (59% in HSE06 and 52% in PBEsol). Of the 34 that were measured at 0.3 eV or more, it gave 33 the right sign and 1 almost no shift, but it gave the smaller shift of Si–H in silicon the wrong sign. All are lines of O, C, Si, Ge or As, so no metal's line was checked, and none was measured at a lone defect in a bulk crystal. They are of the same bond at a surface, at an interface or in a film, where its strain, screening and charge differ. Our shift was too large in 13 of the 14 where our defect was charged (mostly O–H), and too small in 15 of the 22 where it was neutral. On 6 shifts between two forms of a guest, mostly in heavily doped or implanted samples, r²SCAN's mean miss was 2.55 eV (89%), with every sign right. Most of that miss is from two shifts in SiO₂ between forms of opposite charge, which it made about 2.5 times too large.", "known_error": "In our tests in r²SCAN, a cell about twice as large moved 35 shifts at 16 charged defects by a mean 0.02 eV (1.5% of their mean size) and at most 0.08, and 12 shifts at 6 neutral ones by a mean 0.04 eV (6%) and at most 0.15, at a deep defect in silicon. A cutoff of 600 eV with harder PAW files for the light elements moved 20 shifts by a mean 0.01 eV (0.7%). Like atoms' core levels in the perfect cells differ by up to 0.04 eV, and mostly by under 0.01, so a shift of under 0.1 eV means little. Searching 47 defects again, with three times the random moves, found a state that was over 0.1 eV lower at 5 of their 154 stable charges (3%), all in oxides.", "notes": ["In our tests on a few gas molecules, the frozen core of this PAW file for Al put two Al 2p shifts a mean 0.15 eV (12%) off all-electron ΔSCF's in PySCF."], "lines": [{"line": "C 1s", "atom": "C1", "which": "the defect's own C", "neighbours_in_r²SCAN": "1 O at 1.31 Å and 2 Al at 1.91 to 1.96 Å", "Bader_charge_in_r²SCAN_e": -0.34, "against": "the line of C_Al(+1) in the same crystal", "note": "With the hole in the reference the lowest empty level lies only 0.16 eV in r²SCAN and 0.14 eV in PBEsol above the highest filled one, at this k-point. So some charge may have fallen towards that hole, or another final state may lie close by, and this shift is less sure.", "shift_eV": {"r²SCAN": -7.29, "HSE06": -7.24, "PBEsol": -6.77}, "agreement_between_methods": "The three methods agree on the sign. They span 0.52 eV, or 7% of their mean size.", "parts_in_r²SCAN_eV": {"initial_state": -7.08, "screening": -0.21}, "alignment_and_images_included_in_r²SCAN_eV": -0.23, "reference_sites_in_r²SCAN": [{"neighbours": "3 O at 1.30 Å", "Bader_charge_e": 2.31}]}, {"line": "O 1s", "atom": "O2", "which": "the O whose bonds the defect changes most, or one of several such, which is on or near a site of its own, 1.3 Å from the nearest part of the defect", "neighbours_in_r²SCAN": "1 C at 1.31 Å and 2 Al at 1.78 to 2.20 Å", "Bader_charge_in_r²SCAN_e": -1.37, "against": "the line of O in the perfect crystal", "shift_eV": {"r²SCAN": 0.6, "HSE06": 0.73, "PBEsol": 0.6}, "agreement_between_methods": "The three methods agree on the sign. They span 0.13 eV, or 20% of their mean size.", "parts_in_r²SCAN_eV": {"initial_state": 0.86, "screening": -0.26}, "alignment_and_images_included_in_r²SCAN_eV": 0.06, "reference_sites_in_r²SCAN": [{"neighbours": "4 Al at 1.86 to 1.97 Å", "Bader_charge_e": -1.67}]}, {"line": "Al 2p", "atom": "Al3", "which": "the Al whose bonds the defect changes most, or one of several such, which is on or near a site of its own, 1.9 Å from the nearest part of the defect", "neighbours_in_r²SCAN": "5 O at 1.84 to 2.08 Å and 1 C at 1.91 Å", "Bader_charge_in_r²SCAN_e": 2.47, "against": "the line of Al in the perfect crystal", "shift_eV": {"r²SCAN": -0.98, "HSE06": -0.93, "PBEsol": -0.96}, "agreement_between_methods": "The three methods agree on the sign. They span 0.05 eV, or 5% of their mean size.", "parts_in_r²SCAN_eV": {"initial_state": -0.77, "screening": -0.21}, "alignment_and_images_included_in_r²SCAN_eV": 0.06, "reference_sites_in_r²SCAN": [{"neighbours": "6 O at 1.86 to 1.97 Å", "Bader_charge_e": 2.51}]}], "structure_in_r²SCAN": {"shape": "One C lies 0.45 Å from a 4-fold site of O, with 1 O at 1.31 Å and 2 Al at 1.91 to 1.96 Å. Of the host's other atoms, these have drawn apart: Al–O from 1.97 to 2.68 Å and Al–O from 1.86 to 2.45 Å.", "largest_force_eV_per_Å": 0.03, "triplet_above_the_closed_shell_at_this_structure_and_k_point_eV": 0.48, "nearest_and_most_shifted_atoms": {"columns": "atom, x, y and z (Å from the defect's middle), Bader charge (e), and initial-state shift (eV; Al 2p, C 1s and O 1s) from its own site in the perfect crystal, or for one of the defect's own atoms from its reference", "rows": ["C1 0.000 0.000 0.000 -0.34 -7.08", "O2 0.252 1.092 0.684 -1.37 +0.86", "Al3 0.953 -1.212 1.124 +2.47 -0.77", "Al4 -1.509 0.371 -1.200 +2.47 -0.57", "Al5 0.946 2.000 -0.684 +2.51 +0.05", "Al6 -1.601 0.399 1.656 +2.51 +0.47", "O7 -2.237 -0.892 0.271 -1.64 +0.13", "O8 -0.828 -1.174 -2.019 -1.67 -0.12", "O9 1.570 0.514 -1.894 -1.64 +0.31", "O10 0.130 -2.633 0.258 -1.68 -0.19", "O11 -0.597 -0.984 2.422 -1.66 +0.10", "O12 -0.575 1.821 -1.947 -1.67 +0.07", "O13 2.576 -0.914 0.268 -1.67 -0.01", "O14 -2.223 1.634 0.260 -1.67 +0.08", "Al15 -1.506 -2.379 -0.605 +2.51 +0.11", "O16 1.653 0.201 2.478 -1.66 -0.22", "O17 1.606 3.105 -1.965 -1.67 +0.23"]}, "references": {"C_Al(+1)": "One C lies 0.86 Å from a 6-fold site of Al, with 3 O at 1.30 Å."}, "primitive_cell_Å": ["-4.7596 0.0000 0.0000", "2.3798 -4.1219 0.0000", "-2.3798 1.3740 4.3321"], "supercell_matrix": [[-2, -3, -1], [0, 2, -1], [3, 0, -1]], "nearest_image_Å": 12.7}, "run_times": ["r²SCAN relaxation in VASP, with core levels and a triplet's single point, 2 runs (190 to 191 atoms): 637 to 694 s each on 16 vCPUs (AMD EPYC).", "r²SCAN relaxation of the perfect cell in VASP, with core levels and Bader charges (190 atoms): 284 s on 16 vCPUs (AMD EPYC).", "r²SCAN single point in VASP, and its Bader charges in critic2, 3 runs (190 to 191 atoms): 160 to 226 s each on 16 vCPUs (AMD EPYC, Intel Xeon).", "r²SCAN single points without a core hole and with each, in VASP, from a semilocal warm-up, 4 runs (190 to 191 atoms): 305 to 726 s each on 16 vCPUs (AMD EPYC).", "HSE06 single point without a core hole, in VASP, from a semilocal warm-up, 3 runs (190 to 191 atoms): 979 to 1,161 s each on 16 vCPUs (AMD EPYC).", "HSE06 single point with a core hole, in VASP, from a semilocal warm-up, 6 runs (190 to 191 atoms): 893 to 1,529 s each on 16 vCPUs (AMD EPYC, Intel Xeon).", "PBEsol single points without a core hole and with each, in VASP, from a semilocal warm-up, 4 runs (190 to 191 atoms): 150 to 288 s each on 16 vCPUs (AMD EPYC, Intel Xeon).", "PBEsol single point without a core hole, in VASP, from a semilocal warm-up (190 atoms): 63 s on 16 vCPUs (Intel Xeon)."]}